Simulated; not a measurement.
{"formula": "HfGe2O6", "space_group": "C2/c", "property": "point defect", "of": {"defect": "Sb on Ge's site"}, "method": {"name": "DD-RSH-CAM supercell at one k-point, with the atoms held where r²SCAN left them after a search in PBEsol, and corrected for its size", "program": "VASP 6.6.1, with our DFT code for the band gap and the permittivities, and pydefect 0.10.1 for the correction", "known_error": "Seventeen donors' levels were 0.19 eV from measured ones on average, but the six deeper than 0.1 eV were 0.4 off and the worst 1.7."}, "notes": ["Charges from +1 to −1 were calculated, in a supercell of 72 atoms whose images lie 10.2 Å apart. There, at one mean-value k-point, away from Γ, VASP relaxed 13 defect structures with PBEsol, and then, with r²SCAN, the best at each charge that the defect held. A relaxation stops, often at its first step in the second functional, once it is predicted to gain under 4 meV more in the first or 8 meV in the second, and that gain is counted. One that runs out of steps may have up to 50 meV left. The size correction (after Kumagai and Oba) uses a static permittivity of 7.5 to 9.1 by axis.", "VASP then ran DD-RSH-CAM on three of the defect's structures and on the perfect cell, with the atoms held. Those are the states that were stable in r²SCAN or might become so, and the hybrid hasn't tested any other charge. The valence-band top is the perfect cell's highest level, moved by r²SCAN's step from its k-point to the true top, and the gap of 8.1 eV is DD-RSH-CAM's by our DFT code. These values leave out spin–orbit coupling, which hardly changes the ground state's gap. DD-RSH-CAM's share of exact exchange falls from 100% at short range to 31% at long range, which is the inverse of the crystal's electronic permittivity, and is half way between at 0.4 Å. Where a band edge is made of d levels whose shell isn't full, DD-RSH-CAM's gap can be far too wide: by 1 to 3 eV in the monoxides from MnO to NiO (Liu et al., 2020, J. Phys.: Condens. Matter 32, 015502). In our tests it is 0.7 eV too wide in TiO₂, whose shell is empty, and in LiCoO₂, whose cobalt has no moment, it is 6.5 eV where HSE06 gives 4.2.", "Only the nearest neighbours are listed, so longer bonds may be left out.", "The remaining notes are on the crystal's structure and ground state.", "The gap in r²SCAN is typically 20 to 30% too narrow, by our tests."], "caution": "Some of these results are doubtful; see the notes after them.", "structure": {"cell": {"a": 10.187, "b": 9.296, "c": 5.649, "beta": 109.46}, "sites": [["Hf", "4e", 0, 0.107, 0.25], ["Ge", "8f", 0.2012, 0.417, 0.2505], ["O", "8f", 0.1147, 0.0627, 0.6298], ["O", "8f", 0.134, 0.4913, 0.953], ["O", "8f", 0.1456, 0.2405, 0.2303]], "relaxed_in": "r²SCAN", "starting_structure": "a calculated one from the Alexandria database"}, "values": {"host_band_gap_eV": 8.13, "stable_charges": [1, -1], "transition_levels": [{"charges": "+1/-1", "above_valence_band_eV": 5.58, "below_conduction_band_eV": 2.56}]}, "ground_state": {"method": "r²SCAN", "program": "our DFT code", "energy_above_hull_meV_per_atom": 63, "magnetic_order": "none"}, "notes_on_the_results": {"notes": ["As the Fermi level rises through the gap, the defect's charge goes from +1 to −1. (+1/−1) lies 5.58 eV above the valence-band top and 2.56 eV below the conduction-band bottom. It takes more than one electron at once (negative U), and there the charge 0 lies 0.18 eV higher.", "Counting from the valence-band top, the study from r²SCAN's energies, in HSE06's gap of 6.0 eV, has (+1/−1) at 3.77 eV. That puts (+1/−1) 2.19 eV below HSE06's conduction-band bottom.", "At a charge of +1, it has 5 O at 1.85 to 2.24 Å, where Ge had 4 O at 1.73 to 1.78 Å, and lies 0.3 Å off the site. At a charge of −1, it has 4 O at 1.98 to 2.17 Å, where Ge had 4 O at 1.73 to 1.78 Å, and lies 0.4 Å off the site, and one O atom has moved 1.2 Å off its site.", "At a charge of −1, DD-RSH-CAM leaves a force of 1.8 eV/Å, net of any in the perfect cell, on an atom, so that state might gain up to some tenths of an eV by relaxing."]}, "run_times": {"this_property": ["Our DFT code, r²SCAN DFPT permittivity and Born charges with their ground state (18 atoms, 36 k-points, further k-points of its own for the field's response): 19 s on 16 vCPUs (AMD EPYC).", "Our DFT code, RPA@r²SCAN dielectric matrix at one q-point with its ground state (18 atoms, 2 k-points, 1,052 empty bands, 150 eV screening cutoff): 25 s on 16 vCPUs (AMD EPYC).", "Our DFT code, DD-RSH-CAM single point (18 atoms, 24 k-points): 70 s on 16 vCPUs (AMD EPYC).", "Our DFT code, r²SCAN single point (18 atoms, 36 k-points): 16 s on 4 vCPUs (Intel Xeon Platinum 8259CL).", "Our DFT code, HSE06 single point (18 atoms, 24 k-points): 44 s on 16 vCPUs (AMD EPYC).", "Our DFT code, r²SCAN single point with band energies (18 atoms, 75 k-points, bands at 4 k-points): 16 s on 4 vCPUs (AMD EPYC).", "Our DFT code, r²SCAN DFPT Γ-point phonons, permittivity and Born charges with their ground state (18 atoms, 36 k-points, further k-points of its own for the field's response): 46 s on 16 vCPUs (AMD EPYC).", "pydefect, finite-size charge corrections, 13 runs: 2 to 3 s each on 4 vCPUs (AMD EPYC), summing to 34 s.", "Its runs, timed or not, include those on the perfect crystal, and the semilocal search for the defect's structures."]}}